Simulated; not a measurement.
{"formula": "K3SmAs2S8", "space_group": "C2/c", "property": "relaxed structure and ground state", "method": {"name": "optB86b-vdW", "program": "VASP 6.6.1", "in_general": "The crystal is relaxed with density functional theory in VASP, a plane-wave PAW code, using optB86b-vdW, a nonlocal van der Waals functional, with spin. DFT starts from a learned potential's guess (PET-MAD or PET-OMat) where that lies near the starting structure, and from the starting structure too where the guess goes far. A few collinear magnetic orders are tried wherever a moment survives, and the relaxation keeps the starting symmetry unless such an order lowers it. All this is at 0 K, for perfectly ordered crystals, without zero-point energy, spin–orbit coupling or a Hubbard U. VASP gives the energies, forces and stresses, and our own optimiser moves the atoms and the cell, with the stress corrected for the finite cutoff.", "caveats": ["Sm's empty 4f level may really lie below the conduction band, and narrow the gap.", "Holding 4f in the core can leave false steps in formation energy against La and Lu, which keep it in the valence. We haven't measured them in optB86b-vdW. A frozen 4f shell overstates the lanthanides' contraction. In our r²SCAN tests against measured cells, insulators' volumes were typically 2% too large with Pr or Nd and 1 to 2% too small with Dy to Tm, against 0.5% too large with Y, La or Lu.", "Our PAW files hold the 4f electrons of Sm in the core, as those of a trivalent ion, so its 4f moments and levels are left out unless a method treats that shell by name."]}, "notes": ["Sm is calculated as trivalent, with its 4f electrons held in the core, so their moment and levels are left out."], "values": {"volume_Å3_per_atom": 26.97, "density_g_per_cm3": 2.96, "formation_energy_eV_per_atom": -0.978, "band_gap_eV": 1.53, "least_direct_gap_eV": 1.67, "magnetic_order_without_4f_moments": "none"}, "structure": {"cell": {"a": 10.359, "b": 18.586, "c": 8.765, "beta": 116.5}, "sites": [["K", "4a", 0, 0, 0], ["K", "4e", 0, 0.2369, 0.25], ["K", "4e", 0, 0.4959, 0.25], ["Sm", "4e", 0, 0.7434, 0.25], ["As", "8f", 0.2191, 0.3788, 0.1042], ["S", "8f", 0.0141, 0.3578, 0.518], ["S", "8f", 0.1826, 0.1756, 0.6474], ["S", "8f", 0.2009, 0.1722, 0.0642], ["S", "8f", 0.2454, 0.0071, 0.8725]], "relaxed_in": "optB86b-vdW", "starting_structure": "a measured one from the Crystallography Open Database", "before_relaxation": {"space_group": "C2/c", "cell": {"a": 10.374, "b": 18.823, "c": 8.848, "beta": 117.01}, "sites": [["K", "4a", 0, 0, 0], ["K", "4e", 0, 0.2362, 0.25], ["K", "4e", 0, 0.495, 0.25], ["Sm", "4e", 0, 0.743, 0.25], ["As", "8f", 0.218, 0.3769, 0.104], ["S", "8f", 0.0129, 0.3562, 0.5177], ["S", "8f", 0.1835, 0.1768, 0.6524], ["S", "8f", 0.2008, 0.1718, 0.0593], ["S", "8f", 0.2461, 0.0115, 0.8716]]}}, "measured": ["Measured at 220 K: a = 10.374 Å, b = 18.823 Å, c = 8.848 Å and β = 117.01° (Wu et al., Inorganic Chemistry, 2006; COD 4332844). The relaxed volume is 1.9% smaller. In the measured cell, the relaxed fractional coordinates put every atom within 0.09 Å of its measured place."], "notes_on_the_results": {"notes": ["Relaxed K₃SmAs₂S₈: space group C2/c, 28 atoms in the primitive cell, 26.97 Å³ per atom, 2.96 g/cm³", "Neighbours: K1 has 8 S (4 at 3.12 to 3.20 and 4 at 3.70 to 3.72 Å). K2 and K3 have 8 S at 3.19 to 3.44 Å. Sm has 8 S at 2.82 to 3.08 Å. As has 4 S (1 at 2.15 and 3 at 2.20 Å) [AsS₄ tetrahedron, angles 105 to 113°]. S1 and S2 have 1 As at 2.20 Å, 1 Sm at 2.82 to 2.86 Å and 3 K at 3.21 to 3.70 Å. S3 has 1 As at 2.20 Å, 2 Sm at 3.04 and 3.08 Å and 2 K at 3.38 and 3.72 Å. S4 has 1 As at 2.15 Å and 4 K at 3.12 to 3.26 Å. The shortest K–As distance is 3.73 Å.", "DFT ends in this structure both from the starting structure and from a learned potential's guess.", "Formation energy: −0.978 eV per atom, from bcc K (space group Im-3m), rhombohedral Sm (space group R-3m), grey As (space group R-3m) and orthorhombic S₈ (space group Fddd).", "Holding 4f in the core can leave false steps in formation energy against La and Lu, which keep it in the valence. We haven't measured them in optB86b-vdW. A frozen 4f shell overstates the lanthanides' contraction. In our r²SCAN tests against measured cells, insulators' volumes were typically 2% too large with Pr or Nd and 1 to 2% too small with Dy to Tm, against 0.5% too large with Y, La or Lu. Sm's empty 4f level may really lie below the conduction band, and narrow the gap.", "Magnetism: no moments survive from a start with parallel spins. Sm's 4f moment is left out, since its 4f electrons are held in the core.", "Band gap (optB86b-vdW): 1.53 eV, indirect, from the zone-boundary point k = (0, 1, 0) to Γ. The least direct gap is 1.67 eV, at the zone-boundary point k = (0, 1, 0). Here k is in the reciprocal axes of the conventional cell."]}, "run_times": {"this_calculation": ["The learned potential PET-OMat, first guess at the structure, which DFT may not use (28 atoms): 13 s on 4 vCPUs (AMD EPYC).", "VASP, optB86b-vdW single point, 3 runs (28 atoms): from 71 s (6 k-points, spin-polarised, light settings) to 3.0 min (36 k-points) on 32 vCPUs, summing to 5.6 min.", "The learned potential PET-OMat, finite-difference Hessian to precondition DFT's relaxation, 2 runs (28 atoms): 11 to 15 s each on 4 vCPUs (AMD EPYC).", "VASP, optB86b-vdW relaxation, 2 runs (28 atoms): 3.1 min (4 k-points, 4 steps) and 5.3 min (6 k-points, 5 steps) on 32 vCPUs (AMD EPYC).", "VASP, optB86b-vdW single point with band energies (28 atoms, 16 k-points, bands at 55 k-points): 8.5 min on 32 vCPUs (AMD EPYC).", "Together these used 12 vCPU-hours."]}}